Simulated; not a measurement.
{"formula": "Hf2Pd3In", "space_group": "Cmmm", "property": "Bader charges", "method": {"name": "r²SCAN, with Bader's analysis of the density", "program": "our DFT code", "known_error": "In our tests on over 100 crystals, our DFT code's and VASP's mean charges of an element differed by 0.01 e in the median, and by about 0.3 e at most, in perchlorates, where our DFT code's match a calculation with all the electrons."}, "notes": ["Sites are numbered by element in the order of the structure's list, and are given only where an element's atoms differ by 0.05 e or more.", "A Bader charge is not an oxidation state: in a salt it's usually smaller, and in an alloy it also counts how the atoms share the space.", "Our own script averages the atoms' charges, and gives any maximum of the density on a bond between two like atoms of a non-metal or metalloid to those atoms.", "Electrons between the atoms, as in an electride, count as an atom's unless the density has a maximum there.", "The values leave out spin–orbit coupling."], "values": {"mean_charges_e": {"Hf": 1.72, "Pd": -1.23, "In": 0.25}, "charges_of_unlike_sites_e": {"Pd1": -1.11, "Pd2": -1.3}, "mean_basin_volumes_Å3": {"Hf": 13.6, "Pd": 20.9, "In": 19.0}}, "structure": {"cell": {"a": 4.593, "b": 14.002, "c": 3.383}, "sites": [["Hf", "4i", 0, 0.3384, 0], ["Pd", "2c", 0.5, 0, 0.5], ["Pd", "4j", 0, 0.1842, 0.5], ["In", "2a", 0, 0, 0]], "relaxed_in": "r²SCAN", "starting_structure": "a calculated one from the Alexandria database"}, "ground_state": {"method": "r²SCAN", "program": "our DFT code", "energy_above_hull_meV_per_atom": 99, "magnetic_order": "none"}, "run_times": {"this_property": ["Our DFT code, r²SCAN single point with Bader charges (6 atoms, 864 k-points): 50 s on 4 vCPUs (Intel Xeon)."]}}